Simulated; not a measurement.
{"formula": "La8Bi5Sb", "space_group": "I-4", "property": "relaxed structure and formation energy", "method": {"name": "r²SCAN+rVV10", "program": "our DFT code", "known_error": "On compounds with a large volume per atom in our tests, it missed measured formation enthalpies by 0.06 eV per atom and volumes by 1.7% on average. Its competing phases and elements may have used any of our builds. Put on one zero, their energies agreed within 0.13 meV per atom in nine of ten, but about one magnetic run in fifty ended in another state."}, "notes": ["A learned potential took the relaxation's first steps, and DFT finished it. No distortion of lower symmetry was looked for, except any that an order of spins or orbitals brings, so the crystal may be unstable against one.", "The values with spin–orbit coupling rest on a further run, with no atom moved and the spins started along c. All the others leave it out. In our tests on six compounds, our DFT code and VASP differed by 0.01 eV per atom on average in the coupling's effect on the formation energy.", "The hull is built from a list of measured and predicted phases of these elements, in the same method. Most of those were relaxed by a learned potential and then loosely by DFT, which in a few left the potential's cell as it was.", "Without spin–orbit coupling, which lowers free atoms of Tl, Pb, Bi and Po, the cohesive energy is too high.", "The states at the Fermi level are averaged over about 0.1 eV.", "A label such as La1 counts that element's sites, in the structure's order.", "The formation energy is relative to double hcp La, rhombohedral Bi and rhombohedral Sb.", "Our list of phases has no other structure of this formula, so none was compared."], "caution": "Some of these results are doubtful; see the notes after them.", "values": {"formation_energy_eV_per_atom": -1.162, "energy_above_hull_meV_per_atom": 17, "cohesive_energy_eV_per_atom": 4.69, "band_gap_eV": 0.0, "states_at_fermi_level_per_eV_per_atom": 0.82, "unenhanced_sommerfeld_coefficient_mJ_per_K2_per_mol_of_atoms": 1.94, "density_g_per_cm3": 7.96, "volume_Å3_per_atom": 33.93, "magnetic_order": "ferromagnetic", "kind_of_order_is_decided_in_this_method": true, "net_moment_μB_per_formula_unit": 4.77, "formation_energy_with_spin_orbit_eV_per_atom": -1.147, "band_gap_with_spin_orbit_eV": 0.0, "states_at_fermi_level_with_spin_orbit_per_eV_per_atom": 0.8, "dimensions_of_bonding": 3, "is_polar": false, "nearest_neighbours_Å": {"La–Sb": 3.23, "La–Bi": 3.27}, "neighbours": {"La1": "5 Bi at 3.27 to 3.56 Å, 1 Sb at 3.52 Å and 3 La (1 at 3.75, 1 at 3.76 and 1 at 3.81 Å)", "La2": "1 Sb at 3.23 Å, 5 Bi at 3.27 to 3.56 Å and 3 La (1 at 3.75, 1 at 3.81 and 1 at 3.87 Å)", "Bi1": "8 La (4 at 3.27 and 4 at 3.56 Å)", "Bi2": "8 La at 3.27 to 3.56 Å", "Sb": "8 La (4 at 3.23 and 4 at 3.52 Å)"}, "lowest_mixture_of_other_formulas": [{"formula": "LaBi", "space_group": "Fm-3m", "share_of_atoms": 0.571, "formation_energy_eV_per_atom": -1.305, "structure_is_from": "the Materials Project"}, {"formula": "La2Bi", "space_group": "I4/mmm", "share_of_atoms": 0.214, "formation_energy_eV_per_atom": -0.93, "structure_is_from": "the Materials Project"}, {"formula": "La2Sb", "space_group": "I4/mmm", "share_of_atoms": 0.214, "formation_energy_eV_per_atom": -1.091, "structure_is_from": "the Materials Project"}], "energy_above_that_mixture_meV_per_atom": 17}, "structure": {"cell": {"a": 9.824, "c": 9.844}, "sites": [["La", "8g", 0.0696, 0.3217, 0.9476], ["La", "8g", 0.0712, 0.1838, 0.3031], ["Bi", "2a", 0, 0, 0], ["Bi", "8g", 0.1231, 0.2487, 0.6259], ["Sb", "2c", 0, 0.5, 0.25]], "relaxed_in": "r²SCAN+rVV10", "before_relaxation": {"source": "a calculated one from the Alexandria database", "space_group": "I-4", "cell": {"a": 9.845, "c": 9.862}, "sites": [["La", "8g", 0.0702, 0.3232, 0.9491], ["La", "8g", 0.0724, 0.1841, 0.3025], ["Bi", "2a", 0, 0, 0], ["Bi", "8g", 0.1231, 0.2483, 0.6264], ["Sb", "2c", 0, 0.5, 0.25]]}}, "notes_on_the_results": {"notes": ["The relaxed crystal is itself among the listed phases, one from Alexandria.", "DFT often gives a metal weak moments that the real one lacks, so this one's may not be real."]}, "run_times": {"relaxation_and_ground_state": ["The learned potential PET-MAD, first guess at the structure, which DFT may not use (14 atoms): 14 s on 4 vCPUs (AMD EPYC).", "Our DFT code, r²SCAN+rVV10 single point, 2 runs (14 atoms): 23 s (4×4×4 k-mesh, light settings) and 55 s (3×3×3 k-mesh, spin-polarised) on 4 vCPUs (AMD EPYC).", "Our DFT code, r²SCAN+rVV10 single point, 13 runs: from 18 s (14 atoms, 192 k-points) to 2.6 min (14 atoms, 4×4×4 k-mesh, spin-polarised, light settings) on 16 vCPUs, summing to 9.3 min.", "Our DFT code, r²SCAN+rVV10 relaxation, 2 runs (14 atoms, 96 k-points): 19 s (5 steps) and 51 s (spin-polarised, 4 steps) on 16 vCPUs.", "Our DFT code, r²SCAN+rVV10 single point with band energies (14 atoms, 192 k-points, bands at 89 k-points, spin-polarised): 87 s on 16 vCPUs (AMD EPYC).", "Our DFT code, r²SCAN+rVV10 single point with density of states (14 atoms, 45 k-points, 360-point k-mesh for the density of states, spin-polarised): 48 s on 16 vCPUs (AMD EPYC).", "Our DFT code, r²SCAN+rVV10+SOC single point with density of states (14 atoms, 45 k-points, 360-point k-mesh for the density of states): 2.5 min on 16 vCPUs (AMD EPYC).", "Together these used 4.2 vCPU-hours."]}}